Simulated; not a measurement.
{"formula": "Ba3MgPa2O9", "space_group": "P-3m1", "property": "band gap", "method": {"name": "HSE06, without phonons or spin–orbit coupling, but for the values that name the coupling", "program": "dft", "known_error": "In our three tests on gaps that end in an empty f level, HSE06 without spin–orbit coupling lay 0 to 1.1 eV above the measured optical gap."}, "notes": ["The change that spin–orbit coupling makes to the gap is from HSE06 made self-consistent with it.", "The remaining notes are on the crystal's structure and ground state.", "Few compounds of Pa have been made, so a missing competing phase is likelier than usual."], "structure": {"cell": {"a": 6.074, "c": 7.519}, "sites": [["Ba", "1a", 0, 0, 0], ["Ba", "2d", "1/3", "2/3", 0.3501], ["Mg", "1b", 0, 0, 0.5], ["Pa", "2d", "1/3", "2/3", 0.8198], ["O", "3e", 0.5, 0, 0], ["O", "6i", 0.1656, 0.8344, 0.6634]], "relaxed_in": "r²SCAN", "starting_structure": "a calculated one from the Alexandria database"}, "values": {"band_gap_eV": 5.04, "gap_type": "indirect", "valence_top_at": "K", "conduction_bottom_at": "Γ", "least_direct_gap_eV": 5.19, "least_direct_gap_at": "A", "band_gap_with_spin_orbit_eV": 4.72, "gap_type_with_spin_orbit": "direct, or nearly so", "least_direct_gap_with_spin_orbit_eV": 4.72}, "ground_state": {"method": "r²SCAN", "program": "dft", "energy_above_hull_meV_per_atom": 11, "band_gap_eV": 3.51, "band_gap_with_spin_orbit_eV": 3.19, "magnetic_order": "none"}, "run_times": {"this_property": ["HSE06 single point with band energies (15 atoms, 18 k-points, bands at 3 k-points): 31 s on 16 vCPUs (AMD EPYC).", "HSE06 single point (15 atoms, 18 k-points): 18 s on 16 vCPUs (Intel Xeon).", "HSE06+SOC single point (15 atoms, 18 k-points): 2.8 min on 16 vCPUs (AMD EPYC).", "Together these used 58 vCPU-minutes."]}}